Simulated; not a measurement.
{"material": "amorphous SiO₂/largely crystalline HfO₂ with an oxide layer of 75% Y and 25% Ta", "family": "dipole layers between amorphous silica and largely crystalline hafnia", "design": {"dopant": "Y", "codopant": "Ta", "share": 25}, "added_cations_1e14_per_cm2": {"Ta": 1.81, "Y": 5.44}, "method": "Learned potentials made this structure. NEP89 quenched the two films, and PET-MAD relaxed them, and then, with every mass set to 25 u, melted the middle of the stack at 5000 K, held it at 3200 K for 4.5 ps, cooled it to 1400 K in 9 ps and then to 100 K, and relaxed it. r²SCAN at 500 eV (PAW, Γ point, dipole correction) then relaxed it for up to 12 steps, towards 0.12 eV/Å. Atoms tagged 0 stayed where the potentials put them, and those tagged 2 moved as one body. The undoped stacks' and crystalline oxides' values were calculated beforehand in the DFT code, with the same PAW files. A threshold shift is the vacuum step of a blank, which is the same stack with a layer of HfO₂, less this stack's.", "check_against_measurements": "This method missed its check: for six elements, differences between mean shifts were 0.32 V off, where 0.25 was allowed and predicting no change gives 0.44. That supports a large change's direction, and not its size. The other quantities are unchecked. Measured with Y alone, in other stacks: −0.14 V for 0.1 nm of its oxide, and −0.22 V for 0.7 nm (Zheng et al., IEEE Transactions on Electron Devices, 2022).", "limits": "There is no silicon channel, gate metal or fixed charge, and the layer was put at the interface by hand. The potentials have no explicit long-range electrostatics. PET-MAD's energies favour large dipoles more than r²SCAN's do, so it probably exaggerates differences between layers. The slab's free faces can set its gap. The melt's height is fixed by an assumed volume for each oxide, which the added thickness mostly repeats.", "note": "This is one small glass. Its step scatters from glass to glass by 0.6 to 1.2 V, depending on the layer, so only the mean of many is a prediction. A state's shares are as the DFT code divides it among the atoms, and another division would give other shares.", "zero_of_the_shifts": "The blank only adds HfO₂ to HfO₂, which should shift nothing, yet its vacuum step lies 0.26 ± 0.05 V from that of the stack with no layer, for an unknown cause. So the zero of these shifts is unsure by about that much, and those from the blank were mostly more negative than the measured ones. This layer's mean shift is negative from the blank and positive from the stack with no layer, so the calculation doesn't show which way it moves a threshold.", "threshold_shift_of_all_cells_V": {"mean": -0.205, "standard_error": 0.072, "cells": 128, "mean_from_the_stack_with_no_layer": 0.06}, "r2SCAN": {"vacuum_step_hafnia_less_silica_eV": -0.559, "slab_gap_eV": 4.412, "highest_filled_state_shares": {"O": 0.95, "Si": 0.0, "Hf": 0.04, "Ta": 0.0, "Y": 0.0}, "lowest_empty_state_shares": {"O": 0.38, "Si": 0.01, "Hf": 0.23, "Ta": 0.35, "Y": 0.03}, "threshold_shift_V": -1.231, "largest_force_left_eV_per_angstrom": 0.616, "dopants": {"Ta": {"effective_coordination_number": 4.64, "oxygen_bond_angstrom": 1.904, "share_of_its_oxygens_on_Si": 0.1, "share_of_its_oxygens_on_Hf": 0.6}, "Y": {"effective_coordination_number": 5.5, "oxygen_bond_angstrom": 2.266, "share_of_its_oxygens_on_Si": 0.28, "share_of_its_oxygens_on_Hf": 0.66}}, "Si_O_Si_bridges": 44, "oxygens_on_one_Si": 8, "O_O_bonds": 0}, "structure_from_the_learned_potentials": {"cell_angstrom": [10.5, 10.5, 29.0], "elements": "O O Si O Si O Si O O O O Si O Si O O Si O O O O O O Si O O O O Si O O O Si Si Si O O Si O O Si O Si O O Si Si O O Si O Si Si O Si Si O O O O O O O O O O O Si O O Si Si Hf O O Hf O Hf Hf O O O O O O Hf O Hf O O O O O Hf Hf O Hf Hf O O Hf Hf O O Hf Hf Hf O O Hf O Hf O O O O O O Hf Hf O O O Hf O Hf O O O O O O O O O O O O Hf O O O Hf Hf O Ta O O O Ta Y Y O O O Y O O Y O O O O Y Y O", "tags": "1110001100010010101011111100111101111010010011000101000010111001101101012222221122122222112122221221112112112121112222121212112111211111211211211111111111111111111111", "positions_angstrom": [[7.847, 3.004, 10.356], [3.246, 5.557, 9.834], [10.363, 5.636, 11.985], [10.055, 2.446, 8.86], [4.059, 4.326, 5.91], [10.076, 6.903, 7.702], [2.481, 6.716, 10.65], [8.793, 2.393, 12.91], [9.13, 8.247, 5.824], [6.52, 6.773, 7.665], [8.006, 0.011, 5.756], [5.149, 8.17, 11.238], [5.602, 4.932, 5.844], [1.937, 6.441, 5.602], [1.48, 7.498, 9.627], [5.473, 0.71, 6.493], [4.926, 3.506, 11.9], [7.048, 4.171, 7.897], [3.882, 4.457, 12.63], [9.766, 10.467, 7.608], [9.594, 0.43, 10.089], [5.44, 8.182, 9.648], [1.916, 0.51, 9.988], [3.193, 1.317, 9.371], [5.418, 3.823, 10.3], [9.108, 6.693, 11.927], [3.003, 5.303, 5.064], [2.064, 6.485, 7.228], [0.522, 0.834, 10.805], [6.417, 3.419, 12.615], [1.25, 4.262, 8.864], [4.418, 1.898, 12.053], [3.913, 1.186, 6.337], [7.77, 6.854, 11.021], [6.889, 4.106, 9.608], [5.012, 9.672, 11.99], [1.437, 6.251, 11.85], [9.46, 9.825, 6.118], [7.347, 5.526, 10.221], [7.665, 1.368, 7.95], [1.809, 9.397, 5.86], [8.027, 7.885, 9.769], [6.841, 5.403, 6.842], [6.835, 9.361, 7.869], [6.455, 7.394, 11.862], [0.246, 3.476, 9.878], [6.793, 7.977, 8.724], [0.389, 10.054, 5.335], [3.007, 0.001, 5.627], [5.246, 0.689, 11.337], [3.948, 2.685, 5.618], [2.869, 4.306, 8.862], [1.074, 7.456, 8.063], [0.328, 6.162, 5.297], [9.141, 1.09, 8.625], [9.542, 6.713, 6.175], [2.305, 10.002, 14.425], [3.537, 4.511, 7.391], [4.606, 0.632, 9.846], [3.18, 2.911, 9.656], [10.064, 4.698, 10.7], [3.166, 1.264, 7.782], [1.465, 8.93, 7.423], [4.521, 1.59, 15.452], [3.646, 7.554, 11.431], [2.218, 7.992, 5.098], [0.692, 2.447, 11.071], [7.569, 2.454, 11.913], [8.254, 5.712, 6.062], [1.18, 8.39, 16.708], [6.946, 0.243, 6.999], [2.121, 7.083, 16.489], [9.823, 8.809, 23.498], [2.82, 2.312, 21.929], [8.068, 4.716, 23.925], [8.072, 0.902, 22.41], [9.818, 2.314, 21.927], [4.57, 0.902, 22.413], [6.34, 7.74, 19.848], [8.129, 8.997, 20.132], [2.82, 7.56, 21.913], [1.071, 9.954, 23.93], [6.41, 9.253, 18.455], [8.074, 9.958, 23.931], [9.822, 5.032, 22.11], [6.322, 8.81, 23.502], [6.32, 10.286, 22.121], [1.073, 6.147, 22.393], [1.114, 3.741, 20.052], [7.999, 6.451, 20.127], [4.568, 9.957, 23.936], [9.95, 6.659, 18.167], [9.826, 7.56, 21.91], [2.822, 3.565, 23.511], [6.321, 3.568, 23.506], [8.069, 2.272, 23.882], [2.795, 2.591, 19.811], [9.82, 3.566, 23.509], [9.823, 10.286, 22.114], [4.632, 8.937, 20.156], [3.122, 2.742, 16.339], [4.549, 5.155, 18.363], [4.573, 2.27, 23.886], [2.724, 4.019, 18.124], [4.634, 10.353, 18.623], [1.072, 0.901, 22.408], [9.855, 2.642, 19.764], [8.119, 3.682, 19.847], [1.071, 7.511, 23.869], [9.802, 7.825, 19.853], [1.072, 4.71, 23.926], [1.034, 5.2, 18.504], [7.952, 9.49, 16.481], [5.939, 8.304, 14.76], [6.321, 5.033, 22.105], [8.074, 7.518, 23.864], [6.317, 2.312, 21.926], [2.823, 5.03, 22.112], [2.834, 7.898, 19.825], [8.072, 6.15, 22.391], [1.777, 3.331, 15.054], [4.573, 4.714, 23.927], [10.442, 1.048, 15.07], [2.821, 8.808, 23.501], [1.167, 1.216, 20.22], [8.109, 10.471, 18.659], [1.067, 2.267, 23.883], [4.546, 6.376, 20.15], [1.036, 8.893, 20.036], [1.133, 6.39, 20.201], [6.323, 7.563, 21.912], [4.555, 3.73, 19.877], [4.886, 9.574, 16.654], [10.054, 8.657, 14.574], [1.163, 5.756, 16.365], [2.951, 9.365, 18.439], [4.575, 7.517, 23.864], [7.969, 1.183, 20.293], [6.384, 2.67, 19.799], [2.821, 10.285, 22.117], [8.191, 3.689, 15.963], [6.41, 1.376, 18.133], [4.572, 6.149, 22.392], [9.59, 8.104, 16.484], [4.494, 4.182, 16.338], [6.443, 8.269, 16.507], [2.937, 1.452, 18.004], [9.7, 9.192, 18.211], [10.056, 3.958, 18.11], [0.529, 10.159, 14.054], [9.866, 3.178, 14.663], [1.074, 10.403, 18.415], [0.073, 4.949, 13.422], [6.816, 1.005, 11.566], [5.85, 6.824, 17.916], [2.351, 5.238, 14.036], [4.556, 1.2, 20.214], [2.849, 6.691, 18.008], [6.301, 2.804, 16.288], [3.058, 7.039, 15.189], [9.69, 1.256, 18.316], [6.283, 4.072, 18.131], [7.97, 6.911, 16.399], [4.419, 9.94, 14.634], [8.226, 5.138, 17.923], [0.504, 0.015, 12.198]]}, "structure_after_r2SCAN": {"cell_angstrom": [10.5, 10.5, 29.0], "elements": "O O Si O Si O Si O O O O Si O Si O O Si O O O O O O Si O O O O Si O O O Si Si Si O O Si O O Si O Si O O Si Si O O Si O Si Si O Si Si O O O O O O O O O O O Si O O Si Si Hf O O Hf O Hf Hf O O O O O O Hf O Hf O O O O O Hf Hf O Hf Hf O O Hf Hf O O Hf Hf Hf O O Hf O Hf O O O O O O Hf Hf O O O Hf O Hf O O O O O O O O O O O O Hf O O O Hf Hf O Ta O O O Ta Y Y O O O Y O O Y O O O O Y Y O", "tags": "1110001100010010101011111100111101111010010011000101000010111001101101012222221122122222112122221221112112112121112222121212112111211111211211211111111111111111111111", "positions_angstrom": [[7.852, 2.901, 10.253], [3.277, 5.534, 9.806], [10.337, 5.562, 11.917], [10.055, 2.446, 8.86], [4.059, 4.326, 5.91], [10.076, 6.903, 7.702], [2.476, 6.656, 10.632], [8.85, 2.155, 12.682], [9.13, 8.247, 5.824], [6.52, 6.773, 7.665], [8.006, 0.011, 5.756], [5.147, 8.07, 11.203], [5.602, 4.932, 5.844], [1.937, 6.441, 5.602], [1.49, 7.477, 9.624], [5.473, 0.71, 6.493], [4.974, 3.378, 11.777], [7.048, 4.171, 7.897], [3.932, 4.344, 12.452], [9.766, 10.467, 7.608], [9.598, 0.426, 10.082], [5.421, 8.142, 9.616], [1.904, 0.491, 9.933], [3.202, 1.277, 9.364], [5.455, 3.763, 10.211], [9.126, 6.659, 11.881], [3.003, 5.303, 5.064], [2.064, 6.485, 7.228], [0.538, 0.837, 10.776], [6.446, 3.215, 12.519], [1.287, 4.23, 8.841], [4.42, 1.802, 11.926], [3.913, 1.186, 6.337], [7.789, 6.8, 10.979], [6.927, 4.057, 9.568], [4.976, 9.565, 11.948], [1.43, 6.12, 11.787], [9.46, 9.825, 6.118], [7.4, 5.456, 10.202], [7.665, 1.368, 7.95], [1.809, 9.397, 5.86], [8.034, 7.855, 9.746], [6.841, 5.403, 6.842], [6.835, 9.361, 7.869], [6.459, 7.307, 11.789], [0.271, 3.464, 9.849], [6.793, 7.977, 8.724], [0.389, 10.054, 5.335], [3.007, 0.001, 5.627], [5.232, 0.564, 11.269], [3.948, 2.685, 5.618], [2.902, 4.268, 8.863], [1.074, 7.456, 8.063], [0.328, 6.162, 5.297], [9.141, 1.09, 8.625], [9.542, 6.713, 6.175], [2.024, 10.055, 14.704], [3.537, 4.511, 7.391], [4.583, 0.508, 9.782], [3.214, 2.875, 9.657], [10.031, 4.68, 10.598], [3.166, 1.264, 7.782], [1.465, 8.93, 7.423], [4.456, 1.001, 14.89], [3.631, 7.494, 11.436], [2.218, 7.992, 5.098], [0.739, 2.45, 11.043], [7.584, 2.272, 11.767], [8.254, 5.712, 6.062], [1.0, 7.904, 16.322], [6.946, 0.243, 6.999], [2.034, 6.707, 16.058], [9.716, 8.254, 22.92], [2.712, 1.756, 21.351], [7.961, 4.16, 23.347], [7.964, 0.346, 21.832], [9.71, 1.758, 21.348], [4.463, 0.346, 21.835], [6.231, 7.18, 19.289], [8.012, 8.459, 19.598], [2.712, 7.004, 21.335], [0.964, 9.398, 23.352], [6.314, 8.676, 17.902], [7.967, 9.402, 23.353], [9.714, 4.477, 21.532], [6.214, 8.255, 22.924], [6.212, 9.731, 21.543], [0.965, 5.592, 21.815], [0.964, 3.209, 19.476], [7.891, 5.903, 19.547], [4.46, 9.402, 23.358], [9.836, 6.101, 17.585], [9.719, 7.004, 21.332], [2.714, 3.01, 22.933], [6.213, 3.013, 22.928], [7.961, 1.716, 23.304], [2.665, 2.053, 19.253], [9.712, 3.01, 22.93], [9.715, 9.731, 21.536], [4.538, 8.396, 19.617], [3.01, 2.064, 15.758], [4.408, 4.586, 17.832], [4.465, 1.714, 23.308], [2.601, 3.482, 17.579], [4.537, 9.81, 18.107], [0.964, 0.345, 21.83], [9.739, 2.083, 19.181], [8.011, 3.133, 19.233], [0.963, 6.956, 23.291], [9.683, 7.282, 19.283], [0.964, 4.154, 23.348], [0.914, 4.649, 17.943], [7.805, 8.946, 15.896], [5.666, 7.68, 14.28], [6.214, 4.478, 21.527], [7.966, 6.962, 23.286], [6.209, 1.757, 21.348], [2.715, 4.474, 21.534], [2.722, 7.381, 19.286], [7.964, 5.595, 21.813], [1.64, 2.811, 14.573], [4.465, 4.159, 23.349], [9.965, 0.741, 14.872], [2.713, 8.253, 22.923], [1.056, 0.676, 19.641], [7.974, 9.93, 18.11], [0.959, 1.711, 23.305], [4.45, 5.825, 19.587], [0.911, 8.355, 19.455], [1.025, 5.846, 19.624], [6.216, 7.007, 21.334], [4.422, 3.187, 19.351], [4.791, 9.055, 16.162], [10.015, 8.361, 14.159], [1.2, 5.312, 15.82], [2.856, 8.831, 17.899], [4.467, 6.961, 23.286], [7.846, 0.648, 19.722], [6.252, 2.12, 19.226], [2.713, 9.729, 21.539], [7.975, 3.344, 15.521], [6.286, 0.826, 17.563], [4.464, 5.593, 21.813], [9.432, 7.593, 15.955], [4.29, 3.613, 15.733], [6.313, 7.706, 15.969], [2.86, 0.905, 17.483], [9.536, 8.652, 17.667], [9.968, 3.403, 17.441], [0.357, 9.996, 13.945], [9.795, 2.939, 14.492], [0.966, 9.852, 17.819], [-0.002, 4.773, 13.292], [6.812, 0.842, 11.409], [5.742, 6.251, 17.347], [2.318, 4.812, 13.814], [4.467, 0.668, 19.659], [2.781, 6.204, 17.491], [6.152, 2.307, 15.674], [2.933, 6.906, 14.747], [9.572, 0.695, 17.768], [6.108, 3.508, 17.575], [7.849, 6.384, 15.827], [4.019, 9.209, 14.279], [8.059, 4.609, 17.41], [0.614, -0.006, 12.139]]}, "run_times": ["melt and quench of 2 cells with the learned potential PET-MAD, 64 runs (166 atoms): 3,038 to 5,411 s each on 4 vCPUs (AMD EPYC).", "r²SCAN relaxation, 128 runs (166 atoms): 117 to 782 s each on 16 vCPUs (AMD EPYC, Intel Xeon).", "HSE06 single point, 4 runs (166 atoms): 373 to 841 s each on 16 vCPUs (AMD EPYC, Intel Xeon)."]}